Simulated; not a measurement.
{"reaction": "PtF2 → PtF + F", "what": "Loss of F from platinum difluoride as a radical, in the gas", "about": "Each species is calculated as one uncharged molecule in vacuum, in its lowest form found, whatever its form in a real solid, liquid or vapour. Molecules are chosen to fill series, and some have never been made.", "series": ["Loss of F from MF2 as a radical, in the gas", "Loss of X from PtX2 as a radical, in the gas", "Loss of F from PtFₙ as a radical, in the gas"], "method": {"program": "The DFT code, in Gaussian basis sets, with all electrons and scalar relativity (X2C).", "structures": "Shapes, conformers and spins were searched with the learned potential OrbMol-v2. The lowest few of each spin were then relaxed in PBE0-D3(BJ), which also gave the harmonic vibrations. That used x2c-TZVPPall on C and H, and the energies' basis on other atoms.", "energies": "Single points on those structures, each with a search for lower electronic states, in x2c-TZVPPall (quadruple zeta from K on) with added diffuse functions, and with no counterpoise correction. Open shells are unrestricted, and so is a singlet where that lowers it. Each species has the spin that is lowest in ωB97M-V, which is the main method. ωB97M(2) is a double hybrid. Its second-order term can fail badly for a partly filled d shell, above all in the first row.", "CCSD(T)": "On restricted Hartree–Fock orbitals, in x2c-TZVPPall, plus MP2's change on going to x2c-QZVPPall with added diffuse functions. Hf to Hg instead have cc-pwCVTZ-PP and cc-pwCVQZ-PP, with core potentials. The valence is correlated, with any shells just under it, and the rest is frozen. It isn't extrapolated to a complete basis.", "thermal_terms": "An ideal gas at 1 bar, of rigid rotors with PBE0-D3(BJ)'s unscaled harmonic vibrations. The entropy of modes under about 100 cm⁻¹ is damped by Grimme's formula. Only one conformer counts, so entropies and free energies of floppy molecules are rough. All the methods share these terms, and the spin–orbit shift.", "charges_and_bond_orders": "Intrinsic charges and spin populations come from the DFT code's own form of intrinsic atomic orbitals, and bond orders are Wiberg–Mayer indices in similar orbitals.", "spin_orbit_coupling": "Its shift is that of self-consistent two-component PBE0, in a triple-zeta basis with spin–orbit core potentials on heavy atoms. A light degenerate radical has its first-order lowering instead, and a free F, Cl or Br atom has its hydride's shift plus that lowering (an atom's from the DFT code's built-in PBE atom)."}, "check_against_measurements": "This reaction counts as unchecked, as the check had too few cases like it. On 30 measured transition metals' bond enthalpies (nearly all to F, Cl or methyl, and none of them to Zr or Hf), ωB97M-V is off by a mean of 18 kJ/mol (4.8%), and passes the marks that were set beforehand.", "check_of_the_search": "Of 139 random reactions that were searched again, with 2.5 times the effort and other random starts, 0 of 263 species and 2 of 32 saddles came out over 4 kJ/mol lower. The largest fall in a barrier was 41 kJ/mol (13%). The reaction enthalpies moved by a mean of 0.1 kJ/mol (0.04%). That leaves out 1 whose repeat hadn't ended.", "doubts": ["Some of these results are doubtful; see the notes after them."], "products_less_reactants": {"enthalpy_at_298_K_kJ_per_mol": {"ωB97M-V": 413.6, "PBE0-D3(BJ)": 428.2, "r²SCAN-D4": 481.7, "ωB97M(2)": 423.5, "CCSD(T)": 432.8}, "agreement": "The 5 values agree on its sign. They span 68 kJ/mol, or 16% of ωB97M-V's.", "its_parts_kJ_per_mol": {"ωB97M-V electronic energy": 414.9, "spin–orbit shift": 2.5, "PBE0-D3(BJ) zero-point energy": -6.9, "heating to 298 K": 3.0}, "PBE0-D3(BJ)_entropy_at_298_K_J_per_mol_K": 141, "ωB97M-V_Gibbs_energy_at_1_bar_kJ_per_mol": {"298 K": 371, "500 K": 343, "700 K": 315}, "D3(BJ)_dispersion's_part_of_PBE0's_value_kJ_per_mol": 1.3}, "the_broken_bond_in_PBE0-D3(BJ)": {"ligand": "F", "distances_Å": {"Pt–F": 1.821}, "bond_order": 0.79, "relaxed_force_constant_N_per_m": 520, "ligand's_intrinsic_charge_e": -0.48, "ligand's_Bader_charge_e": -0.53, "electronic_energy_to_part_the_unrelaxed_fragments_kJ_per_mol": 436, "their_relaxation_afterwards_kJ_per_mol": {"the rest": -5, "the ligand": 0}}, "ceilings_on_the_rate": {"method": "A rough ceiling, as no path was searched: the equilibrium constant, times the rate at which the two products would rejoin if every collision of hard spheres 5 Å across did so, and at most kT/h. A barrier to rejoining, a change of spin or the need to line up makes the real rate lower, perhaps by powers of ten. It's the forward rate alone, in the high-pressure limit, so a small molecule at a reactor's pressure can be far slower, and a surface far faster. The rates aren't checked against measurements, and an error of 10 kJ/mol changes one 8-fold at 300 °C. The methods share their entropies, whose error can be tenfold too, and isn't in the spread.", "200 °C": {"log10_of_the_rate_per_s": {"ωB97M-V": -28.3, "PBE0-D3(BJ)": -29.9, "r²SCAN-D4": -35.8, "ωB97M(2)": -29.4, "CCSD(T)": -30.4}, "spread_across_methods_in_powers_of_ten": 7.5, "in_ωB97M-V": {"set_by": "the products' parting", "ΔH_kJ_per_mol": 413, "log10_of_the_prefactor_of_exp(−ΔH/RT)_per_s": 17.3}}, "300 °C": {"log10_of_the_rate_per_s": {"ωB97M-V": -20.4, "PBE0-D3(BJ)": -21.7, "r²SCAN-D4": -26.6, "ωB97M(2)": -21.3, "CCSD(T)": -22.1}, "spread_across_methods_in_powers_of_ten": 6.2, "in_ωB97M-V": {"set_by": "the products' parting", "ΔH_kJ_per_mol": 413, "log10_of_the_prefactor_of_exp(−ΔH/RT)_per_s": 17.2}}, "400 °C": {"log10_of_the_rate_per_s": {"ωB97M-V": -14.8, "PBE0-D3(BJ)": -16.0, "r²SCAN-D4": -20.1, "ωB97M(2)": -15.6, "CCSD(T)": -16.3}, "spread_across_methods_in_powers_of_ten": 5.3, "in_ωB97M-V": {"set_by": "the products' parting", "ΔH_kJ_per_mol": 412, "log10_of_the_prefactor_of_exp(−ΔH/RT)_per_s": 17.1}}}, "species": [{"species": "PtF2", "name": "platinum difluoride", "formula": "F2Pt", "spin": "triplet", "⟨S²⟩_in_ωB97M-V": 2.006, "spins_tried": ["singlet", "triplet"], "electronic_energies_of_other_low_spins_over_this_one_kJ_per_mol": {"broken-symmetry singlet (a mixture of spins, with ⟨S²⟩ = 1.00 in ωB97M-V)": {"ωB97M-V": 35.6, "PBE0-D3(BJ)": 34.3, "r²SCAN-D4": 32.3, "ωB97M(2)": 34.9}}, "starts_relaxed": {"by the learned potential": 18, "by DFT, until clearly higher": 6}, "in_PBE0-D3(BJ)": {"bonds_to_the_centre": [{"ligand": "F", "count": 2, "distances_Å": {"Pt–F": 1.821}, "bond_order": 0.79, "relaxed_force_constant_N_per_m": 520, "ligand's_intrinsic_charge_e": -0.48}], "angles_degrees": {"F–Pt–F": [180]}, "centre's_charge_e": {"intrinsic": 0.96, "Bader": 1.06}, "centre's_intrinsic_spin_population": 1.51, "dipole_moment_D": 0.0, "highest_filled_level_eV": -8.69, "orbital_gap_eV": 3.47, "zero_point_energy_kJ_per_mol": 10.5, "entropy_at_298_K_J_per_mol_K": 264, "strongest_harmonic_infrared_bands_[cm⁻¹,km/mol]": [[167, 8], [741, 170]], "atoms_Å": "Pt 0.000 0.000 0.000; F -1.548 0.244 0.927; F 1.548 -0.244 -0.927"}}, {"species": "PtF", "name": "platinum monofluoride", "formula": "FPt", "spin": "doublet", "⟨S²⟩_in_ωB97M-V": 0.751, "spins_tried": ["doublet", "quartet"], "starts_relaxed": {"by the learned potential": 14, "by DFT, until clearly higher": 2}, "in_PBE0-D3(BJ)": {"bonds_to_the_centre": [{"ligand": "F", "count": 1, "distances_Å": {"Pt–F": 1.88}, "bond_order": 0.74, "relaxed_force_constant_N_per_m": 385, "ligand's_intrinsic_charge_e": -0.55}], "centre's_charge_e": {"intrinsic": 0.55, "Bader": 0.57}, "centre's_intrinsic_spin_population": 0.97, "dipole_moment_D": 3.56, "highest_filled_level_eV": -7.53, "orbital_gap_eV": 3.17, "zero_point_energy_kJ_per_mol": 3.7, "entropy_at_298_K_J_per_mol_K": 247, "strongest_harmonic_infrared_bands_[cm⁻¹,km/mol]": [[614, 71]], "atoms_Å": "Pt 0.000 0.000 0.000; F 0.008 0.679 1.753"}}, {"species": "F", "name": "fluorine atom", "formula": "F", "smiles": "[F]", "spin": "doublet", "⟨S²⟩_in_ωB97M-V": 0.752}], "notes_on_the_results": {"doubts": ["PtF2 has a degenerate ground state, whose spin–orbit lowering (about 9 kJ/mol to first order) is treated only roughly, and may be missed in part or wholly. Every method shares that error.", "The DFT code warned of PtF in r²SCAN-D4 (unstable start), so that method's value is less sure."]}, "run_times": ["search over shapes, conformers and spins, with the learned potential OrbMol-v2, 2 runs (2 to 3 atoms): 11 to 15 s each on 4 vCPUs (AMD EPYC).", "PBE0-D3(BJ) relaxations and vibrations, in the DFT code, 3 runs (1 to 3 atoms): 4 to 1,109 s each on 4 vCPUs (AMD EPYC).", "single points in four functionals, with PBE0's charges and bond orders, in the DFT code, 4 runs (1 to 3 atoms): 3 to 172 s each on 4 vCPUs (AMD EPYC).", "PBE0 single points without and with spin–orbit coupling, in the DFT code, 3 runs (2 to 3 atoms): 3 to 35 s each on 4 vCPUs (AMD EPYC).", "CCSD(T) in a triple-zeta basis, and MP2 in a quadruple-zeta one, in the DFT code (3 atoms): 37 s on 8 vCPUs (AMD EPYC).", "CCSD(T) in a triple-zeta basis, and MP2 in a quadruple-zeta one, in the DFT code, 2 runs (1 to 2 atoms): 4 to 67 s each on 4 vCPUs (AMD EPYC).", "PBE0-D3(BJ) single points of the two unrelaxed fragments, in the DFT code (2 atoms): 14 s on 4 vCPUs (AMD EPYC)."]}